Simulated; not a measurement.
{"formula": "Ba2NbS4", "space_group": "I4/mmm", "property": "relaxed structure and formation energy", "method": {"name": "r²SCAN+rVV10", "program": "dft", "known_error": "On compounds with a large volume per atom in our tests, it missed measured formation enthalpies by 0.06 eV per atom and volumes by 1.7% on average. Its competing phases and elements may have used one too. Put on one zero, their energies agreed within 0.13 meV per atom in nine of ten, but about one magnetic run in fifty ended in another state."}, "notes": ["A learned potential took the relaxation's first steps, and DFT finished it. No distortion of lower symmetry was looked for, except any that an order of spins or orbitals brings, so the crystal may be unstable against one.", "The hull is built from a list of measured and predicted phases of these elements, in the same method. Most of those were relaxed by a learned potential and then loosely by DFT, which in a few left the potential's cell as it was.", "In our tests the cohesive energies of 22 transition metals missed by 0.4 eV per atom on average, and a compound carries its elements' errors in proportion.", "The states at the Fermi level are averaged over about 0.1 eV.", "A label such as S1 counts that element's sites, in the structure's order.", "The formation energy is relative to bcc Ba, bcc Nb and orthorhombic S₈.", "Our list of phases has no other structure of this formula, so none was compared.", "r²SCAN+rVV10 can give a metal moments that are too large, or that the real one lacks, and can choose the wrong order."], "structure": {"cell": {"a": 4.793, "c": 15.812}, "sites": [["Ba", "4e", 0, 0, 0.357], ["Nb", "2a", 0, 0, 0], ["S", "4c", 0, 0.5, 0], ["S", "4e", 0, 0, 0.1621]], "relaxed_in": "r²SCAN+rVV10", "before_relaxation": {"source": "a calculated one from the Alexandria database", "space_group": "I4/mmm", "cell": {"a": 4.854, "c": 15.846}, "sites": [["Ba", "4e", 0, 0, 0.3585], ["Nb", "2a", 0, 0, 0], ["S", "4c", 0, 0.5, 0], ["S", "4e", 0, 0, 0.1615]]}}, "values": {"formation_energy_eV_per_atom": -1.95, "energy_above_hull_meV_per_atom": 15, "cohesive_energy_eV_per_atom": 5.31, "band_gap_eV": 0.0, "states_at_fermi_level_per_eV_per_atom": 0.29, "unenhanced_sommerfeld_coefficient_mJ_per_K2_per_mol_of_atoms": 0.68, "density_g_per_cm3": 4.53, "volume_Å3_per_atom": 25.95, "magnetic_order": "antiferromagnetic", "kind_of_order_is_decided_in_this_method": true, "net_moment_μB_per_formula_unit": 0.0, "dimensions_of_bonding": 3, "is_polar": false, "nearest_neighbours_Å": {"Nb–S": 2.4, "Ba–S": 3.08}, "neighbours": {"Ba": "9 S (1 at 3.08, 4 at 3.30 and 4 at 3.40 Å)", "Nb": "6 S (4 at 2.40 and 2 at 2.56 Å) [NbS₆ octahedron]", "S1": "2 Nb at 2.40 Å (180° apart) and 4 Ba at 3.30 Å", "S2": "1 Nb at 2.56 Å and 5 Ba (1 at 3.08 and 4 at 3.40 Å)"}, "lowest_mixture_of_other_formulas": [{"formula": "Ba8Nb7S24", "space_group": "P2_1/c", "share_of_atoms": 0.429, "formation_energy_eV_per_atom": -1.746, "structure_is_from": "the Materials Project"}, {"formula": "BaS", "space_group": "Fm-3m", "share_of_atoms": 0.352, "formation_energy_eV_per_atom": -2.448, "structure_is_from": "the Materials Project"}, {"formula": "BaNb3S6", "space_group": "P6_3/mcm", "share_of_atoms": 0.22, "formation_energy_eV_per_atom": -1.616, "structure_is_by_analogy": true}], "energy_above_that_mixture_meV_per_atom": 15}, "notes_on_the_results": {"notes": ["Through its 9 S, Ba shares faces with 5 Ba and 4 Nb, edges with 4 Ba, and corners with 8 Ba and 1 Nb. Through its 6 S, Nb shares faces with 8 Ba, and corners with 2 Ba and 4 Nb (Nb–S–Nb 180°).", "The relaxed crystal is itself among the listed phases, one from Alexandria."]}, "run_times": {"relaxation_and_ground_state": ["The learned potential PET-MAD, first guess at the structure, which DFT may not use (7 atoms): 20 s on 4 vCPUs (AMD EPYC).", "r²SCAN+rVV10 single point, 11 runs: from 4 s (7 atoms, 243 k-points, light settings) to 51 s (14 atoms, 256 k-points, spin-polarised) on 4 vCPUs, summing to 2.4 min.", "r²SCAN+rVV10 single point, 2 runs (14 atoms, spin-polarised, light settings): 8 s (144 k-points) and 10 s (128 k-points) on 16 vCPUs (AMD EPYC).", "r²SCAN+rVV10 relaxation (7 atoms, 243 k-points, spin-polarised, 5 steps): 13 s on 4 vCPUs (AMD EPYC 9R45).", "r²SCAN+rVV10 single point with band energies (14 atoms, 256 k-points, bands at 85 k-points, spin-polarised): 22 s on 16 vCPUs (AMD EPYC).", "Together these used 22 vCPU-minutes."]}}